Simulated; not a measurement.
{"formula": "K2CrHf2Se6", "space_group": "C2/m", "property": "effective masses", "method": {"name": "r²SCAN+rVV10 without spin–orbit coupling or phonons, as the bare bands' conductivity masses, averaged over each edge's carriers at 300 K", "program": "The DFT code and BoltzTraP2 26.3.1", "known_error": "We have no test on magnets or on bands as narrow as its holes', whose masses depend strongly on the functional, and whose real carriers often hop as small polarons."}, "notes": ["A carrier's mass is the harmonic mean over directions.", "The distance to the next band is the least at one k-point, among the states within 0.1 eV of the edge.", "The moments are held in their order, which a real crystal may have lost at 300 K. Another order, even of nearly the same energy, can halve or double a heavy mass.", "Values are capped at 50 mₑ. A heavier mass is only rough, and the interpolation's noise can make it far too light.", "The remaining notes are on the crystal's structure and ground state.", "Without a U, the gap in r²SCAN+rVV10 of a compound with moments on an open d shell can be several times too narrow.", "r²SCAN+rVV10 can choose the wrong magnetic order, or give one to a crystal that really has none.", "r²SCAN puts the magnetic metals Cr, Fe and Co too low in energy beside many of their compounds, so this crystal's energy above the hull may be too high."], "caution": "Some of these results are doubtful; see the notes after them.", "structure": {"cell": {"a": 6.616, "b": 11.56, "c": 8.02, "beta": 105.7}, "sites": [["K", "4g", 0, 0.1621, 0], ["Cr", "2c", 0, 0, 0.5], ["Hf", "4h", 0, 0.3288, 0.5], ["Se", "4i", 0.2661, 0, 0.3132], ["Se", "8j", 0.2396, 0.1672, 0.6988]], "relaxed_in": "r²SCAN+rVV10", "starting_structure": "a calculated one from the Alexandria database"}, "values": {"electron_mass_mₑ": 1.8, "electron_masses_by_direction_mₑ": {"at 2° from a": 1.0, "along b": 1.5, "at 2° from the normal to the ab plane": 21}, "electron_density_of_states_mass_mₑ": 4.7, "effective_density_of_conduction_states_at_300_K_per_cm3": 2.5e+20, "distance_to_the_next_conduction_band_of_its_spin_eV": 0.08, "hole_mass_mₑ": 4.0, "hole_masses_by_direction_mₑ": {"along b": 2.4, "along a": 3.0, "normal to the ab plane": "over 50"}, "hole_density_of_states_mass_mₑ": 6.9, "effective_density_of_valence_states_at_300_K_per_cm3": 4.5e+20, "distance_to_the_next_valence_band_of_its_spin_eV": 1.11}, "ground_state": {"method": "r²SCAN+rVV10", "program": "dft", "energy_above_hull_meV_per_atom": 3, "magnetic_order": "antiferromagnetic"}, "notes_on_the_results": {"notes": ["Holes: 2.40 mₑ along b, 2.97 along a and 200 normal to the ab plane, with a harmonic mean of 3.96. Their density-of-states mass, with all bands and valleys, is 6.87 mₑ. At the edge's own wavevector, the next band of its spin lies 1.37 eV lower. Among the states within 0.1 eV of the edge, that vertical distance falls to about 1.11 eV.", "The gap of these bands, 0.37 eV, is well under HSE06's, 1.27, but HSE06 can overstate the gaps of such compounds, so either may be the nearer.", "The real crystal may be a metal, without these band edges.", "The magnetic cell is twice as large as the crystal's primitive cell. That folds the bands, so the next band can be the same one, brought from another wavevector."]}, "run_times": {"this_property": ["r²SCAN+rVV10 single point with band energies, 5 runs (22 atoms, 80 k-points, spin-polarised): from 74 s (bands at 37 k-points) to 4.5 min (bands at 267 k-points) on 16 vCPUs, summing to 17 min.", "BoltzTraP2, band interpolation and Boltzmann transport (22 atoms, 12 bands, 527 irreducible k-points): 5 s on 4 vCPUs (AMD EPYC).", "Together these used 4.6 vCPU-hours."]}}